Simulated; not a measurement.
{"material": "amorphous Zn₀.₆La₀.₄O₁.₂ on Si", "family": "amorphous insulators on silicon, germanium and other cubic channels", "design": {"channel": "Si", "host": "Zn", "guest": "La", "share": 0.4, "nitrogen": 0}, "what": "one periodic stack of amorphous Zn₀.₆La₀.₄O₁.₂ and Si(001), with two interfaces", "formula": "La22Zn33O82Si88", "method": "A stack is periodic, with two abrupt interfaces on Si(001), and has no native oxide, interlayer, hydrogen or fixed charge. The insulator has just enough extra anions to take the electrons of the faces' cut bonds. The insulator was melted and quenched between the faces by the learned potential PET-MAD, with every mass set to 25 u, under restraints that keep the channel whole, its back bonds free of anions, the anions apart and the film unpolarised. Then r²SCAN relaxed it for up to about eight steps at one k-point, with the channel's inner planes held, and lined up the two sides by the potentials at their atoms. The insulator's edges are medians over 6 cells of the glass alone, which PET-MAD quenched and r²SCAN relaxed. They are from PBE0 with 1/ε∞ of exact exchange, in one snapshot of PET-MAD's zero-point and 300 K vibrations. The channel's edges are HSE06's at r²SCAN's lattice, with the valence edge raised as spin–orbit coupling raises r²SCAN's. The code is our DFT code, but for the channel's lattice and spin–orbit shift and the glass's ε∞, which are VASP's.", "check_against_measurements": {"summary": "This method failed its check, against internal photoemission from one group on 12 channels and photoemission from seven groups on silicon. Between channels, a change in the insulator's conduction edge over the channel's valence edge was 0.68 eV off (root mean square), where 0.5 was allowed and predicting no change gives 0.70. A change of insulator was 0.69 eV off for electrons, against 0.64, and 0.87 for holes, against 0.92. Without silica, both were about twice as far off as predicting no change. Against internal photoemission, the conduction edges of insulators other than silica lay 0.5 eV too low on silicon, on average, and 0.5 eV too high on germanium. Barriers for holes were 0.7 eV too high on average, and Al₂O₃'s and HfO₂'s on silicon 0.9 to 2.3 eV too high. Nine of the alloy channels weren't compared, SiGe among them. The channel's gap, which the barrier for electrons subtracts, is unchecked, as are the density, the permittivity and the bonds.", "properties": {}}, "caveats": ["The potential feels no long-range field, and it sets where the ions near the interface end up, and so the interface's dipole. Melting eight pairs again in r²SCAN moved their mean barriers by up to 0.7 eV, and the standard errors leave that out.", "A stack has a gap if r²SCAN gives it over 0.3 eV at its one k-point. The others are averaged in, and the mean is unsound if they are the majority.", "By our own rule, a cell is partly crystallised if its cations' strongest Bragg peak is over half a perfect crystal's. Glassy ones have 0.15 to 0.4 of it, and some lie between.", "The hybrid's gaps of these glasses can miss those of real films by about 2 eV either way. Silica's is 9.9 eV against a measured 8.9 (Afanas'ev and Stesmans, 2000)."], "this_stack": {"electron_barrier_ev": 0.795, "hole_barrier_ev": 2.394, "r2scan_gap_at_one_k_point_ev": 0.059}, "mean_of_all_stacks": {"electron_barrier_ev": 0.856, "hole_barrier_ev": 2.334, "percent_with_a_gap": 70.0}, "partly_crystallised": false, "strongest_bragg_peak_of_the_cations": 0.142, "mean_atom_of_the_channel_faces": {"bonds_to_insulator_anions": 2.0, "bonds_to_insulator_cations": 0.0, "bonds_along_the_face": 0.0, "share_with_under_four_bonds": 0.0}, "largest_force_left_ev_angstrom": 0.371, "quench_ps": 14.4, "structure_from_learned_potential": {"lattice_angstrom": [[10.88, 0.0, 0.0], [0.0, 10.88, 0.0], [0.0, 0.0, 32.594]], "sites_fractional": [["Si", 0.0081, 0.0315, 0.4178], ["Si", 0.2238, 0.2345, 0.4164], ["Si", 0.9894, 0.4829, 0.4154], ["Si", 0.2859, 0.7731, 0.4223], ["Si", 0.4995, 0.9752, 0.4172], ["Si", 0.7691, 0.2823, 0.4197], ["Si", 0.5223, 0.5258, 0.4196], ["Si", 0.7406, 0.7218, 0.4146], ["Si", 0.1255, 0.374, 0.3731], ["Si", 0.379, 0.1234, 0.3794], ["Si", 0.1268, 0.8772, 0.3817], ["Si", 0.3797, 0.6302, 0.377], ["Si", 0.6247, 0.381, 0.3769], ["Si", 0.8684, 0.1332, 0.3758], ["Si", 0.6298, 0.8658, 0.374], ["Si", 0.8791, 0.6186, 0.3731], ["Si", 0.9976, 0.2505, 0.3327], ["Si", 0.2509, 0.9993, 0.3362], ["Si", 0.0053, 0.7535, 0.3358], ["Si", 0.2532, 0.5038, 0.3348], ["Si", 0.5002, 0.2501, 0.3359], ["Si", 0.7498, 0.0009, 0.3343], ["Si", 0.5002, 0.7487, 0.3326], ["Si", 0.7492, 0.4985, 0.3327], ["Si", 0.125, 0.125, 0.2921], ["Si", 0.375, 0.375, 0.2921], ["Si", 0.125, 0.625, 0.2921], ["Si", 0.375, 0.875, 0.2921], ["Si", 0.625, 0.125, 0.2921], ["Si", 0.875, 0.375, 0.2921], ["Si", 0.625, 0.625, 0.2921], ["Si", 0.875, 0.875, 0.2921], ["Si", 0.0, 0.0, 0.2503], ["Si", 0.25, 0.25, 0.2503], ["Si", 0.0, 0.5, 0.2503], ["Si", 0.25, 0.75, 0.2503], ["Si", 0.5, 0.0, 0.2503], ["Si", 0.75, 0.25, 0.2503], ["Si", 0.5, 0.5, 0.2503], ["Si", 0.75, 0.75, 0.2503], ["Si", 0.125, 0.375, 0.2086], ["Si", 0.375, 0.125, 0.2086], ["Si", 0.125, 0.875, 0.2086], ["Si", 0.375, 0.625, 0.2086], ["Si", 0.625, 0.375, 0.2086], ["Si", 0.875, 0.125, 0.2086], ["Si", 0.625, 0.875, 0.2086], ["Si", 0.875, 0.625, 0.2086], ["Si", 0.0, 0.25, 0.1669], ["Si", 0.25, 0.0, 0.1669], ["Si", 0.0, 0.75, 0.1669], ["Si", 0.25, 0.5, 0.1669], ["Si", 0.5, 0.25, 0.1669], ["Si", 0.75, 0.0, 0.1669], ["Si", 0.5, 0.75, 0.1669], ["Si", 0.75, 0.5, 0.1669], ["Si", 0.125, 0.125, 0.1252], ["Si", 0.375, 0.375, 0.1252], ["Si", 0.125, 0.625, 0.1252], ["Si", 0.375, 0.875, 0.1252], ["Si", 0.625, 0.125, 0.1252], ["Si", 0.875, 0.375, 0.1252], ["Si", 0.625, 0.625, 0.1252], ["Si", 0.875, 0.875, 0.1252], ["Si", 0.0016, 0.0, 0.0817], ["Si", 0.251, 0.2485, 0.0815], ["Si", 0.0022, 0.4979, 0.0842], ["Si", 0.2475, 0.7544, 0.082], ["Si", 0.497, 0.0018, 0.0843], ["Si", 0.7457, 0.2551, 0.0835], ["Si", 0.5001, 0.5018, 0.0813], ["Si", 0.7476, 0.751, 0.0826], ["Si", 0.1255, 0.376, 0.0403], ["Si", 0.3781, 0.1225, 0.0395], ["Si", 0.1254, 0.8788, 0.0367], ["Si", 0.3787, 0.6347, 0.0402], ["Si", 0.624, 0.3762, 0.038], ["Si", 0.8732, 0.1312, 0.0434], ["Si", 0.6179, 0.8779, 0.0423], ["Si", 0.8766, 0.622, 0.0434], ["Si", 0.9749, 0.2721, 0.0002], ["Si", 0.2726, 0.9879, 0.994], ["Si", 0.0141, 0.7238, 0.9998], ["Si", 0.238, 0.5216, 0.0011], ["Si", 0.522, 0.2246, 0.9964], ["Si", 0.7311, 0.0201, 0.0047], ["Si", 0.482, 0.7786, 0.9953], ["Si", 0.7725, 0.4874, 0.9988], ["O", 0.0608, 0.189, 0.875], ["O", 0.7372, 0.9057, 0.5331], ["O", 0.6863, 0.5751, 0.5814], ["O", 0.0442, 0.5409, 0.4573], ["La", 0.9986, 0.0045, 0.9161], ["O", 0.4486, 0.2196, 0.5201], ["Zn", 0.5682, 0.1711, 0.4836], ["O", 0.8713, 0.3773, 0.9837], ["O", 0.7332, 0.587, 0.7749], ["O", 0.5441, 0.9002, 0.8], ["La", 0.6717, 0.4099, 0.8208], ["Zn", 0.8086, 0.1735, 0.5759], ["O", 0.1657, 0.9252, 0.5869], ["O", 0.8556, 0.5627, 0.5159], ["La", 0.1447, 0.0917, 0.815], ["Zn", 0.9124, 0.8623, 0.7468], ["Zn", 0.3811, 0.9421, 0.7775], ["Zn", 0.3188, 0.9547, 0.6176], ["Zn", 0.6207, 0.9375, 0.5764], ["O", 0.2573, 0.8923, 0.8213], ["O", 0.128, 0.6246, 0.989], ["O", 0.3391, 0.5613, 0.7848], ["La", 0.1168, 0.1417, 0.5854], ["O", 0.1783, 0.6689, 0.6914], ["O", 0.378, 0.3941, 0.8751], ["La", 0.9518, 0.3551, 0.5114], ["O", 0.08, 0.9038, 0.7505], ["La", 0.2248, 0.2695, 0.9158], ["O", 0.0221, 0.5306, 0.7628], ["O", 0.5191, 0.0623, 0.6778], ["Zn", 0.6206, 0.1602, 0.646], ["O", 0.9862, 0.9592, 0.8458], ["La", 0.7165, 0.0538, 0.8317], ["O", 0.1516, 0.3323, 0.5377], ["O", 0.8082, 0.1073, 0.896], ["O", 0.3604, 0.1054, 0.7579], ["O", 0.8878, 0.3749, 0.4319], ["Zn", 0.4596, 0.1357, 0.5723], ["O", 0.9544, 0.7457, 0.9548], ["O", 0.633, 0.1234, 0.9855], ["O", 0.1165, 0.1326, 0.4287], ["La", 0.3636, 0.9131, 0.8877], ["Zn", 0.7613, 0.937, 0.4771], ["O", 0.3276, 0.1466, 0.6125], ["O", 0.5918, 0.0175, 0.4547], ["Zn", 0.6995, 0.9651, 0.9174], ["O", 0.8449, 0.2594, 0.8146], ["O", 0.6127, 0.8148, 0.7136], ["O", 0.8491, 0.4941, 0.8534], ["O", 0.401, 0.8091, 0.6421], ["La", 0.3414, 0.1774, 0.6888], ["Zn", 0.7739, 0.7244, 0.942], ["La", 0.8337, 0.7044, 0.8351], ["O", 0.4089, 0.4825, 0.6539], ["O", 0.2896, 0.4806, 0.9567], ["O", 0.241, 0.9863, 0.6779], ["O", 0.5471, 0.7272, 0.9546], ["Zn", 0.0116, 0.662, 0.6682], ["Zn", 0.5658, 0.2066, 0.9038], ["O", 0.7939, 0.9456, 0.9671], ["O", 0.2648, 0.3082, 0.4565], ["O", 0.3563, 0.7927, 0.7437], ["O", 0.4743, 0.4815, 0.4634], ["Zn", 0.0757, 0.9887, 0.6975], ["Zn", 0.5498, 0.4317, 0.6889], ["La", 0.643, 0.4686, 0.5212], ["La", 0.5341, 0.6957, 0.7722], ["La", 0.5119, 0.5211, 0.9179], ["O", 0.7925, 0.8757, 0.7875], ["O", 0.4448, 0.9495, 0.5648], ["O", 0.9242, 0.227, 0.6226], ["La", 0.287, 0.8733, 0.5231], ["O", 0.1608, 0.8511, 0.9042], ["O", 0.4772, 0.3435, 0.7359], ["O", 0.9811, 0.6844, 0.6111], ["O", 0.9293, 0.0016, 0.4589], ["O", 0.4676, 0.2689, 0.9525], ["La", 0.4936, 0.6278, 0.6108], ["O", 0.762, 0.8122, 0.8913], ["O", 0.6602, 0.3175, 0.6606], ["O", 0.0827, 0.4327, 0.894], ["O", 0.9461, 0.135, 0.5395], ["O", 0.347, 0.664, 0.8869], ["O", 0.0605, 0.6661, 0.8374], ["La", 0.0349, 0.4174, 0.8231], ["La", 0.8001, 0.4356, 0.6291], ["La", 0.1517, 0.6295, 0.9107], ["O", 0.6531, 0.5703, 0.6687], ["O", 0.3748, 0.8796, 0.9795], ["O", 0.4586, 0.5174, 0.5485], ["Zn", 0.381, 0.2531, 0.836], ["O", 0.1872, 0.0612, 0.5164], ["Zn", 0.2666, 0.5217, 0.6812], ["O", 0.9316, 0.5014, 0.6832], ["Zn", 0.0423, 0.4034, 0.7174], ["O", 0.5579, 0.0344, 0.8927], ["O", 0.787, 0.3441, 0.5559], ["Zn", 0.3158, 0.3926, 0.7613], ["O", 0.3881, 0.8844, 0.4349], ["O", 0.6681, 0.8207, 0.6219], ["O", 0.6437, 0.1161, 0.5897], ["O", 0.562, 0.5809, 0.8439], ["O", 0.7128, 0.2585, 0.4655], ["O", 0.0182, 0.2149, 0.957], ["O", 0.2553, 0.6812, 0.5549], ["Zn", 0.1061, 0.8332, 0.8475], ["Zn", 0.7257, 0.7295, 0.6757], ["Zn", 0.2938, 0.8159, 0.6891], ["O", 0.6888, 0.1129, 0.7569], ["Zn", 0.9498, 0.1487, 0.6735], ["O", 0.552, 0.2197, 0.8222], ["La", 0.8226, 0.7355, 0.5667], ["O", 0.2581, 0.7135, 0.4662], ["O", 0.8849, 0.7427, 0.7041], ["O", 0.7304, 0.5561, 0.9569], ["Zn", 0.2682, 0.2165, 0.5073], ["Zn", 0.5463, 0.8941, 0.6636], ["O", 0.6568, 0.3525, 0.8942], ["O", 0.6359, 0.6232, 0.4308], ["Zn", 0.9554, 0.6813, 0.485], ["O", 0.2248, 0.3041, 0.8043], ["La", 0.2901, 0.5171, 0.5094], ["La", 0.1727, 0.7026, 0.7677], ["Zn", 0.8331, 0.2103, 0.7581], ["Zn", 0.6551, 0.9412, 0.7501], ["Zn", 0.8581, 0.577, 0.734], ["La", 0.8752, 0.3141, 0.9028], ["O", 0.228, 0.0549, 0.9527], ["O", 0.8132, 0.7762, 0.4538], ["O", 0.304, 0.1157, 0.8661], ["O", 0.9593, 0.2473, 0.7235], ["O", 0.0164, 0.8081, 0.5227], ["Zn", 0.3763, 0.549, 0.8418], ["Zn", 0.1127, 0.7524, 0.5805], ["Zn", 0.0102, 0.9869, 0.5132], ["Zn", 0.523, 0.1876, 0.763], ["O", 0.2156, 0.3737, 0.7095]]}, "structure_after_r2scan": {"lattice_angstrom": [[10.88, 0.0, 0.0], [0.0, 10.88, 0.0], [0.0, 0.0, 32.594]], "sites_fractional": [["Si", 0.0071, 0.0293, 0.4174], ["Si", 0.2225, 0.2315, 0.4161], ["Si", 0.9883, 0.4776, 0.4161], ["Si", 0.2846, 0.7692, 0.4211], ["Si", 0.4977, 0.9703, 0.4173], ["Si", 0.7668, 0.2794, 0.4194], ["Si", 0.5211, 0.524, 0.4194], ["Si", 0.7387, 0.7189, 0.4148], ["Si", 0.1255, 0.3726, 0.3732], ["Si", 0.3791, 0.1212, 0.3798], ["Si", 0.1265, 0.8756, 0.3816], ["Si", 0.3787, 0.6274, 0.3765], ["Si", 0.6236, 0.3796, 0.3769], ["Si", 0.8671, 0.1312, 0.3757], ["Si", 0.63, 0.8645, 0.374], ["Si", 0.8796, 0.6169, 0.3739], ["Si", 0.9966, 0.2498, 0.3329], ["Si", 0.2505, 0.9983, 0.3362], ["Si", 0.0045, 0.7523, 0.3358], ["Si", 0.252, 0.5023, 0.3344], ["Si", 0.4994, 0.2487, 0.3359], ["Si", 0.749, 0.9998, 0.3341], ["Si", 0.4997, 0.7476, 0.3327], ["Si", 0.7491, 0.4978, 0.3331], ["Si", 0.125, 0.125, 0.2921], ["Si", 0.375, 0.375, 0.2921], ["Si", 0.125, 0.625, 0.2921], ["Si", 0.375, 0.875, 0.2921], ["Si", 0.625, 0.125, 0.2921], ["Si", 0.875, 0.375, 0.2921], ["Si", 0.625, 0.625, 0.2921], ["Si", 0.875, 0.875, 0.2921], ["Si", 0.0, 0.0, 0.2503], ["Si", 0.25, 0.25, 0.2503], ["Si", 0.0, 0.5, 0.2503], ["Si", 0.25, 0.75, 0.2503], ["Si", 0.5, 0.0, 0.2503], ["Si", 0.75, 0.25, 0.2503], ["Si", 0.5, 0.5, 0.2503], ["Si", 0.75, 0.75, 0.2503], ["Si", 0.125, 0.375, 0.2086], ["Si", 0.375, 0.125, 0.2086], ["Si", 0.125, 0.875, 0.2086], ["Si", 0.375, 0.625, 0.2086], ["Si", 0.625, 0.375, 0.2086], ["Si", 0.875, 0.125, 0.2086], ["Si", 0.625, 0.875, 0.2086], ["Si", 0.875, 0.625, 0.2086], ["Si", 0.0, 0.25, 0.1669], ["Si", 0.25, 0.0, 0.1669], ["Si", 0.0, 0.75, 0.1669], ["Si", 0.25, 0.5, 0.1669], ["Si", 0.5, 0.25, 0.1669], ["Si", 0.75, 0.0, 0.1669], ["Si", 0.5, 0.75, 0.1669], ["Si", 0.75, 0.5, 0.1669], ["Si", 0.125, 0.125, 0.1252], ["Si", 0.375, 0.375, 0.1252], ["Si", 0.125, 0.625, 0.1252], ["Si", 0.375, 0.875, 0.1252], ["Si", 0.625, 0.125, 0.1252], ["Si", 0.875, 0.375, 0.1252], ["Si", 0.625, 0.625, 0.1252], ["Si", 0.875, 0.875, 0.1252], ["Si", 0.0023, 0.9988, 0.0824], ["Si", 0.2514, 0.248, 0.0818], ["Si", 0.0017, 0.4977, 0.0842], ["Si", 0.2479, 0.7536, 0.0824], ["Si", 0.4958, 0.0032, 0.0848], ["Si", 0.7452, 0.2551, 0.0837], ["Si", 0.4996, 0.5017, 0.0817], ["Si", 0.7475, 0.751, 0.0833], ["Si", 0.1261, 0.3751, 0.0406], ["Si", 0.3764, 0.1217, 0.0393], ["Si", 0.1253, 0.8772, 0.0373], ["Si", 0.3787, 0.6341, 0.0406], ["Si", 0.6211, 0.3754, 0.0381], ["Si", 0.8728, 0.1282, 0.0445], ["Si", 0.6175, 0.8784, 0.0439], ["Si", 0.8742, 0.622, 0.0436], ["Si", 0.9756, 0.2674, 0.0022], ["Si", 0.2738, 0.9825, 0.9946], ["Si", 0.0119, 0.7242, 0.0009], ["Si", 0.2358, 0.5234, 0.0018], ["Si", 0.5197, 0.2241, 0.996], ["Si", 0.7284, 0.0203, 0.0059], ["Si", 0.4858, 0.7781, 0.997], ["Si", 0.7722, 0.4842, 0.9998], ["O", 0.0501, 0.2138, 0.872], ["O", 0.7364, 0.9024, 0.5342], ["O", 0.6813, 0.563, 0.5824], ["O", 0.0425, 0.5304, 0.4592], ["La", 0.9873, 0.9953, 0.922], ["O", 0.4453, 0.2118, 0.5198], ["Zn", 0.5645, 0.1669, 0.4824], ["O", 0.8716, 0.3726, 0.9869], ["O", 0.7256, 0.5694, 0.7723], ["O", 0.5209, 0.8717, 0.7987], ["La", 0.6613, 0.3941, 0.8185], ["Zn", 0.8004, 0.1546, 0.5718], ["O", 0.1621, 0.9093, 0.5859], ["O", 0.8446, 0.5543, 0.5155], ["La", 0.1332, 0.099, 0.8176], ["Zn", 0.8849, 0.834, 0.7465], ["Zn", 0.3627, 0.9291, 0.7765], ["Zn", 0.3191, 0.9407, 0.6137], ["Zn", 0.6155, 0.9261, 0.5766], ["O", 0.2358, 0.8961, 0.8202], ["O", 0.1262, 0.6258, 0.9892], ["O", 0.3282, 0.5587, 0.7866], ["La", 0.1169, 0.1259, 0.5829], ["O", 0.1716, 0.6492, 0.6902], ["O", 0.3653, 0.4007, 0.8763], ["La", 0.9489, 0.3446, 0.5112], ["O", 0.0489, 0.8914, 0.7528], ["La", 0.2122, 0.2705, 0.9187], ["O", 0.019, 0.5108, 0.7626], ["O", 0.5136, 0.0534, 0.6751], ["Zn", 0.6265, 0.1523, 0.6472], ["O", 0.9664, 0.9742, 0.8477], ["La", 0.7514, 0.0436, 0.8343], ["O", 0.1466, 0.3199, 0.5365], ["O", 0.8017, 0.1084, 0.9001], ["O", 0.3568, 0.0944, 0.7555], ["O", 0.8865, 0.3698, 0.4319], ["Zn", 0.4565, 0.1256, 0.5713], ["O", 0.9498, 0.7512, 0.9563], ["O", 0.6312, 0.123, 0.9863], ["O", 0.1131, 0.1325, 0.4295], ["La", 0.3543, 0.9116, 0.885], ["Zn", 0.7564, 0.9316, 0.4773], ["O", 0.3233, 0.1321, 0.6116], ["O", 0.5892, 0.0105, 0.4557], ["Zn", 0.6868, 0.9619, 0.9196], ["O", 0.8364, 0.2432, 0.8105], ["O", 0.6123, 0.8058, 0.7133], ["O", 0.8387, 0.476, 0.8538], ["O", 0.3942, 0.8001, 0.642], ["La", 0.3385, 0.1634, 0.6875], ["Zn", 0.7599, 0.7255, 0.9459], ["La", 0.8007, 0.6836, 0.8386], ["O", 0.4154, 0.4624, 0.6575], ["O", 0.2897, 0.4818, 0.9575], ["O", 0.2169, 0.9804, 0.6754], ["O", 0.563, 0.7225, 0.9589], ["Zn", 0.0071, 0.6357, 0.6666], ["Zn", 0.5559, 0.1969, 0.8978], ["O", 0.7891, 0.944, 0.968], ["O", 0.264, 0.3039, 0.4568], ["O", 0.3363, 0.7838, 0.7412], ["O", 0.4737, 0.4786, 0.4635], ["Zn", 0.0766, 0.974, 0.7053], ["Zn", 0.559, 0.4157, 0.6932], ["La", 0.6386, 0.4568, 0.5213], ["La", 0.5223, 0.6782, 0.7685], ["La", 0.5058, 0.5026, 0.9213], ["O", 0.7796, 0.8565, 0.7906], ["O", 0.4412, 0.938, 0.5637], ["O", 0.926, 0.1946, 0.6215], ["La", 0.2834, 0.8589, 0.5215], ["O", 0.1437, 0.8551, 0.9022], ["O", 0.4917, 0.3486, 0.7451], ["O", 0.9736, 0.6617, 0.6098], ["O", 0.9267, 0.9954, 0.458], ["O", 0.4656, 0.2704, 0.9522], ["La", 0.4889, 0.6116, 0.6119], ["O", 0.7586, 0.8117, 0.8933], ["O", 0.6816, 0.2974, 0.6696], ["O", 0.0714, 0.4428, 0.8995], ["O", 0.9417, 0.124, 0.5379], ["O", 0.3448, 0.6734, 0.8875], ["O", 0.043, 0.6658, 0.8366], ["La", 0.0338, 0.4151, 0.8282], ["La", 0.7957, 0.4268, 0.6286], ["La", 0.1478, 0.6356, 0.9112], ["O", 0.6525, 0.5542, 0.668], ["O", 0.3777, 0.8758, 0.9795], ["O", 0.4551, 0.5061, 0.5495], ["Zn", 0.3678, 0.2588, 0.8385], ["O", 0.1843, 0.0482, 0.5156], ["Zn", 0.2683, 0.5061, 0.6815], ["O", 0.9336, 0.4708, 0.6836], ["Zn", 0.0485, 0.3842, 0.7205], ["O", 0.546, 0.0234, 0.8941], ["O", 0.7867, 0.3315, 0.5582], ["Zn", 0.3191, 0.3871, 0.7625], ["O", 0.3867, 0.8793, 0.4351], ["O", 0.6606, 0.8073, 0.622], ["O", 0.6385, 0.1061, 0.5907], ["O", 0.5653, 0.5781, 0.8415], ["O", 0.71, 0.2553, 0.4655], ["O", 0.0143, 0.2093, 0.9581], ["O", 0.2487, 0.6689, 0.5532], ["Zn", 0.0777, 0.8371, 0.8459], ["Zn", 0.7203, 0.7167, 0.6746], ["Zn", 0.2793, 0.8011, 0.6859], ["O", 0.6764, 0.0972, 0.7591], ["Zn", 0.9419, 0.1656, 0.6746], ["O", 0.5369, 0.2131, 0.8272], ["La", 0.817, 0.7246, 0.5654], ["O", 0.2554, 0.7059, 0.4648], ["O", 0.8807, 0.7194, 0.7026], ["O", 0.7359, 0.5426, 0.9553], ["Zn", 0.2645, 0.2041, 0.5056], ["Zn", 0.5414, 0.8836, 0.6639], ["O", 0.644, 0.3486, 0.8942], ["O", 0.6327, 0.6223, 0.4309], ["Zn", 0.9486, 0.6705, 0.4841], ["O", 0.2207, 0.3025, 0.8037], ["La", 0.2877, 0.5057, 0.5076], ["La", 0.1592, 0.6903, 0.7683], ["Zn", 0.8205, 0.192, 0.7544], ["Zn", 0.6368, 0.9265, 0.7552], ["Zn", 0.8557, 0.5536, 0.7338], ["La", 0.8608, 0.3211, 0.9081], ["O", 0.2218, 0.0489, 0.954], ["O", 0.809, 0.7702, 0.4552], ["O", 0.2897, 0.1197, 0.8684], ["O", 0.9728, 0.2103, 0.7273], ["O", 0.0089, 0.7961, 0.5232], ["Zn", 0.3792, 0.5581, 0.8436], ["Zn", 0.1035, 0.7377, 0.5784], ["Zn", 0.0045, 0.9739, 0.5118], ["Zn", 0.5133, 0.1752, 0.7682], ["O", 0.2206, 0.3567, 0.7102]]}, "definitions": "The barrier for holes is the channel's valence edge less the insulator's, and that for electrons is the insulator's conduction edge less the channel's. By our own rule, the glass's valence edge passes over one filled level for every 20 anions, which in oxides usually puts it 0.2 to 0.7 eV under the highest, and with nitrogen can put it further. Its conduction edge passes over up to as many empty levels that are spread over fewer than ten atoms.", "run_times": ["r²SCAN and HSE06 on the channel's crystal in our DFT code (8 atoms): 26 s on 16 vCPUs (Intel Xeon).", "melt, quench and vibrations of the glass with PET-MAD, 6 runs (110 atoms): 970 to 1,112 s each on 4 vCPUs (Intel Xeon).", "r²SCAN relaxation of the glass in our DFT code, 6 runs (110 atoms): 171 to 630 s each on 16 vCPUs (AMD EPYC, Intel Xeon).", "levels of the glass in our DFT code, once with HSE06 and twice with dielectric-dependent PBE0, 6 runs (110 atoms): 381 to 832 s each on 16 vCPUs (AMD EPYC).", "melt and quench of the insulator on the channel with PET-MAD, 10 runs (225 atoms): 616 to 3,151 s each on 16 vCPUs (AMD EPYC, Intel Xeon).", "r²SCAN relaxation of the stack in our DFT code, 10 runs (225 atoms): 190 to 814 s each on 16 vCPUs (AMD EPYC, Intel Xeon)."]}